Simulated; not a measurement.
{"title": "A matched pair for the selective deposition of TaN: TaCl₅, with no inhibitor, on Cu(111) and on SiO₂", "precursor": "TaCl₅ [tantalum pentachloride]", "series": ["Selective deposition: TaCl₅ [tantalum pentachloride], with no inhibitor, on two surfaces. The first is each member in turn, and the second is amorphous SiO₂ with 4.1 OH per nm²", "Selective deposition: each precursor, with no inhibitor, on two surfaces. The first is bare Cu(111), and the second is amorphous SiO₂ with 4.1 OH per nm²"], "method": "Plane-wave PAW DFT, on periodic slabs. Learned potentials quenched any glass and proposed the poses and paths, and r²SCAN+rVV10 refined the lowest, so it gives the structures, bond lengths and charges. The other functionals' energies are single points on those structures, with hybrids only where the slab has a gap. A lower pose or path may exist, and only a few sorts of first reaction were searched.", "known_errors": "Such calculations failed our test of whether they predict a measured selectivity. A kinetic rule, which we fixed beforehand, turned their energies into a call of growth on one surface, on the other, or with no selectivity. It was right for 22 of 50 published cases (44%), where always saying “no selectivity” is right for 25. Of the 25 selective cases it got 6 and had 3 backwards, and it called 9 of the other 25 selective. Where all the functionals agreed it was right for 19 of 38. On 24 further cases it got 11, as does that same guess. This tests the slabs, the energies and that rule together, and says nothing of any one energy's accuracy. The simpler comparisons of rates that are given here weren't tested themselves, and neither they nor the methods' agreement should be read as a forecast of whether or where a film grows. Each surface is one small, ideal patch, which is taken to stay as it is. A rate is that of the most reactive site that was found, however scarce, so a face with few such sites can seem as reactive as one with many. Steps, grain boundaries, dirt, later reactions, the precursor's decomposition in the gas and the growth of nuclei are left out, so a ratio of first steps' rates isn't a film's selectivity. This method's transition states missed our check against measurements: r²SCAN+rVV10 put 18 of 19, mostly of small molecules on silicon and metals, lower against the gas than experiments do, and was off by 0.38 eV on average (76% of their mean size, or 3.7 decades in a rate at 250 °C), and rev-vdW-DF2 by 0.30 eV (59%). A second check judged r²SCAN+rVV10's mean errors by pass marks that we fixed beforehand. Its measurements are mostly of small molecules, and its desorptions mostly of weakly bound ones, near 200 K. The 55 free-energy barriers to desorption from metals were 22% off, mostly too high, which passes, but is no better than guessing one value for all (rev-vdW-DF2 was 30% off, mostly too low, and misses). Without Au and Ag r²SCAN+rVV10's error is 32%, which would miss. The 31 on bare oxides and graphite were 18% off, which passes (rev-vdW-DF2 was 29% off, and misses). The 20 prefactors of desorption were 1.5 decades off, mostly too high, which only just passes, but is no better than guessing one value for all. The 16 free-energy barriers to a first reaction on metals were 26% off, mostly too low, which misses (rev-vdW-DF2 was 26% off, mostly too low, and misses). The 14 free-energy barriers to a layer's decomposition on metals were 51% off, mostly too high, which misses, and is no better than guessing one value for all (rev-vdW-DF2 was 50% off, and misses). The worst was four times too high, in a perfect layer that left its fragments no free site, and 3 more layers gave no value. The 10 chances that a precursor reacts at a collision were 4.2 decades off, too high in 8, which misses, and is no better than guessing one value for all (rev-vdW-DF2 was 4.0 decades off, too high in 8, and misses). About half of those references are our estimates from the dose that saturates a face, whereas the calculation is for its best site. The 12 chances that H₂ or CH₄ reacts at a collision with a metal were 1.6 decades off, too high in 12, which passes (rev-vdW-DF2 was 1.0 decades off, too high in 10, and passes). The 43 full layers' densities were 27% off, which misses. On metals the outcome was right for 42 of 43 molecules that react on heating, and 18 of 27 that leave whole, which misses. Another 5 of its slowest cases hadn't ended. No rate was checked for a precursor of Mo, Ru or Hf, on a native oxide, or for any precursor on a layer. The SiO₂ slab isn't in its lowest form. The values here count from the slab as it was prepared, unless they say otherwise.", "definitions": "Energies are electronic ones, in eV, with no zero-point term. A binding energy, a top and a reaction energy count from the surface and the molecule apart, and are negative where they lie lower. A reaction's top is its highest saddle, or what stands in for one, and its products may lie higher still. Its barrier is that top above the whole molecule's bound state, as it's given. No barrier was searched between that state and the gas or a path's start, so the desorption barrier is taken as the binding's size. A reaction's values are those of the site where its path was followed, and its product may lie lower at another. A table of the fastest reaction's rates takes each method's own fastest at each temperature. A star marks what is bound to the surface, and ·H a molecule or ligand that has taken up a hydrogen.", "rates": {"about": "Rates are by transition-state theory, from each named method's energies on r²SCAN+rVV10's structures, with a value for each temperature. The spread is the range of the methods' logarithms. rev-vdW-DF2 and optB88-vdW are close kin, so their agreement shows little. Gases are ideal, with their translation, rigid rotation, symmetry number and spin. Calculated vibrations are r²SCAN+rVV10's harmonic ones, of the whole molecule and of the surface's light atoms that it engages. A small imaginary one counts as real, and any under 50 cm⁻¹ is raised to that. Every site is taken to cover 0.2 nm², to match the calculated one, to ignore its neighbours and to trap each molecule that strikes it while it's empty. Desorption follows from that by detailed balance. “At once” marks a constant over kT/h, about 10¹³ s⁻¹, where this theory fails and no spread is given. A reaction's rate is how fast an unreacted site is converted for good, if that were its only reaction. A product can fall back until its by-product leaves, or until a further step uses it up, which is assumed to take a second. Only the time that a site spends unreacted is counted, so a rate can exceed that step's. The rate includes the wait for a molecule, so it can't exceed the collisions, and methods that all reach that limit may still differ on the barrier. Tunnelling, other conformers and a weakly bound molecule's free gliding are left out, so the spread isn't the whole error. These are single steps on an ideal face, and not rates of growth.", "celsius": [250, 400, 550], "pressures_Pa": {"precursor": 10}}, "surfaces": {"Cu(111)": {"is": "bare Cu(111)", "work_function_eV": {"r²SCAN+rVV10": 4.93}}, "SiO₂": {"is": "amorphous SiO₂ with 4.1 OH per nm²", "note": "This is one patch of 1.5 nm² of one glass, whose sites differ from each other and from other patches'. It has strained small rings, and hollows about 5 Å deep.", "slab's_band_edges_from_the_vacuum_eV": {"r²SCAN+rVV10": {"highest_filled": -8.15, "lowest_empty": -1.93}, "HSE06-D3(BJ)": {"highest_filled": -9.09, "lowest_empty": -1.75}}}}, "precursor_on_the_clean_surfaces": {"Cu(111)": {"cell": "0.88 nm², 64 atoms before the gas, 4×4 k-points and 510 eV", "whole_molecule": {"held_by": "3 bonds between its Ta and the face's Cu and 6 bonds between its Cl and the face's Cu", "shortest_distances_Å": {"its Ta to the face's Cu": 2.52, "its Cl to the face's Cu": 2.42}, "its_most_stretched_bond": "Ta–Cl, by 10%", "bader_charge_of_the_bound_molecule_e": -0.6, "binding_energy_eV": {"r²SCAN+rVV10": -1.61, "rev-vdW-DF2": -0.98, "optB88-vdW": -1.0, "spread": "0.63 eV (39%)"}, "vibrations": "calculated", "desorption": {"log10_prefactor_per_second_at_400_C": 16.3, "log10_rate_constant_per_second": {"r²SCAN+rVV10": [2.1, 5.3, 7.3], "rev-vdW-DF2": [8.1, 10.0, 11.1], "optB88-vdW": [8.0, 9.9, 11.0], "spread": [6.0, 4.7, 3.8]}}}, "fastest_reaction_by_r²SCAN+rVV10_at_400_C": {"equation": "TaCl₅ → TaCl₄* + Cl*", "doubts": ["Some of these results are doubtful; see the notes after them."], "sort": "scission of its Ta–Cl bond", "lengths_at_its_top_Å": {"Ta–Cl, parting": 3.07}, "bader_charge_of_the_gas's_atoms_at_its_end_e": -0.82, "reaction_energy_eV": {"r²SCAN+rVV10": -2.05, "rev-vdW-DF2": -1.32, "optB88-vdW": -1.35, "spread": "0.73 eV (36%)"}, "vibrations": "calculated", "log10_prefactor_per_second_at_400_C": 12.4, "notes_on_the_results": {"doubts": ["By r²SCAN+rVV10 at 400 °C its product mostly falls back, so its rate rests on the assumed further step, and would be higher if that is quicker, as when its parts move apart on the metal or one of them desorbs.", "Its reaction energy is that of a lower form of the product, to which no way was calculated."]}}, "log10_rate_of_the_fastest_reaction_per_site_per_second": {"r²SCAN+rVV10": [3.8, 1.8, -0.8], "rev-vdW-DF2": [-1.0, -3.6, -5.3], "optB88-vdW": [-0.7, -3.4, -5.1], "spread": [4.8, 5.4, 4.5]}}, "SiO₂": {"cell": "1.45 nm², 101 atoms before the gas, 1×1 k-points and 540 eV", "whole_molecule": {"held_by": "1 bond between its Ta and the face's O and 1 hydrogen bond between its Cl and the face's H", "shortest_distances_Å": {"its Ta to the face's O": 2.24, "its Cl to the face's H": 2.37}, "its_most_stretched_bond": "Ta–Cl, by 4%", "bader_charge_of_the_bound_molecule_e": -0.05, "binding_energy_eV": {"r²SCAN+rVV10": -1.22, "rev-vdW-DF2": -1.0, "optB88-vdW": -1.18, "HSE06-D3(BJ)": -1.23, "ωB97M-V": -1.25, "spread": "0.25 eV (20%)"}, "vibrations": "calculated", "desorption": {"log10_prefactor_per_second_at_400_C": 17.4, "log10_rate_constant_per_second": {"r²SCAN+rVV10": [6.8, 9.2, 10.6], "rev-vdW-DF2": [8.9, 10.8, 12.0], "optB88-vdW": [7.2, 9.5, 10.9], "HSE06-D3(BJ)": [6.7, 9.1, 10.6], "ωB97M-V": [6.5, 9.0, 10.5], "spread": [2.4, 1.8, 1.5]}}}, "fastest_reaction_by_r²SCAN+rVV10_at_400_C": {"equation": "O–H* + TaCl₅ → O–TaCl₄* + HCl", "doubts": ["Some of these results are doubtful; see the notes after them."], "sort": "exchange of its Cl with the face's O–H", "lengths_at_its_top_Å": {"O–H, parting": 2.29, "H–Cl, forming": 1.29, "Ta–O, forming": 1.92}, "reaction_energy_with_the_by_product_in_the_gas_eV": {"r²SCAN+rVV10": -0.92, "rev-vdW-DF2": -0.73, "optB88-vdW": -0.89, "HSE06-D3(BJ)": -0.94, "ωB97M-V": -1.03, "spread": "0.30 eV (33%)"}, "desorption_barrier_of_the_by_product_eV": {"r²SCAN+rVV10": 0.22, "rev-vdW-DF2": 0.19, "optB88-vdW": 0.23, "HSE06-D3(BJ)": 0.23, "ωB97M-V": 0.19, "spread": "0.04 eV (18%)"}, "vibrations": "calculated", "log10_prefactor_per_second_at_400_C": 15.1, "notes_on_the_results": {"doubts": ["Another proposed path, which might be lower, came to nothing in DFT.", "Its saddle is very loose, or another motion's."]}}, "log10_rate_of_the_fastest_reaction_per_site_per_second": {"r²SCAN+rVV10": [4.0, 3.8, 3.6], "rev-vdW-DF2": [3.7, 3.2, 3.0], "optB88-vdW": [4.1, 4.0, 3.8], "HSE06-D3(BJ)": [4.1, 3.9, 3.7], "ωB97M-V": [4.1, 4.0, 3.8], "spread": [0.4, 0.8, 0.8]}}}, "comparison": {"about": "These are calculated steps on ideal slabs, and no forecast of whether or where a film grows, even where the methods agree. A rule that we built on such steps called 22 of 50 published cases of selective deposition rightly (44%), where always saying “no selectivity” gets 25. What follows comes from the same states as the rates above. The precursor's uptake is how often an empty site gains it for at least a second. Where the bound molecule stays that long, every collision is assumed to count, less any that a calculated saddle before that state turns back. Otherwise it's the collisions times the chance of its likeliest reaction that leaves its central atom there. It has a range where a product can fall back or carry that atom off, or where the whole molecule, if it ignored its neighbours, would fill most sites but leaves within a second, as the further step that uses that state up takes a second or no time. Where r²SCAN+rVV10 has a by-product leave within that second, its calculated exit is the further step, and gives no range.", "log10_of_the_precursor's_uptake_on_Cu(111)_over_that_on_SiO₂": {"r²SCAN+rVV10": [0.0, "-2.0 to 0.2", "-4.4 to 0.4"], "rev-vdW-DF2": ["-4.6 to 0.4", "-6.9 to 0.7", "-8.2 to 0.7"], "optB88-vdW": ["-4.8 to 0.0", "-7.4 to 0.0", "-8.9 to -0.1"], "spread": [4.8, 5.4, 4.5]}, "at_400_C": "By r²SCAN+rVV10, on Cu(111) the precursor is taken up by reacting (TaCl₅ → TaCl₄* + Cl*), at about 10^2 s⁻¹, or at about 10^4 s⁻¹ if that product, which can fall back, is used up at once. On SiO₂ the precursor is taken up by reacting (O–H* + TaCl₅ → O–TaCl₄* + HCl), at about 10^4 s⁻¹. Its calculated uptake is left undecided between the two by all 3 methods. It's over 1 s⁻¹ on both by r²SCAN+rVV10."}, "run_times": {"about": "Measured hours of all the calculations that this pair draws on, most of which other records share. A card is a GPU.", "programs": ["dft", "dft", "PET-MAD-S 1.6.0", "simple-dftd3 1.7"], "r²SCAN+rVV10": {"core_hours": 153.72}, "rev-vdW-DF2": {"core_hours": 11.08}, "optB88-vdW": {"core_hours": 12.55}, "HSE06-D3(BJ)": {"core_hours": 5.23}, "ωB97M-V": {"core_hours": 12.86, "card_hours": 0.01}, "searches, and other runs": {"core_hours": 47.81, "card_hours": 0.04}}}